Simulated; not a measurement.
{"formula": "Fe4AlSi3", "space_group": "P4/mmm", "property": "surface energy and work function", "of": {"face": "(1 0 1)", "terminations": ["half a plane of Fe, with 2 Si at 0.77 Å, 2 Fe at 1.56 Å and AlSi at 2.36 Å beneath it as cut", "half a plane of Fe, with AlSi at 0.77 Å, 2 Fe at 1.56 Å and 2 Si at 2.36 Å beneath it as cut"]}, "method": {"name": "r²SCAN on a slab", "program": "dft", "known_error": "In our r²SCAN tests, work functions were 0.2 eV too low on average and up to 0.7 (37 faces of 16 crystals), and five elements' mean surface energies within 21% of measurement; compounds' are untested."}, "notes": ["The slab has no spin, so any moment that Fe would take up at the face is left out.", "The surface stress is rough: in our test on one face of a metal, it went from 0.8 to 1.9 N/m with the mesh and the thickness.", "The cut leaves half of one plane on each side, and a face that ends in a whole plane can have very different values.", "The cut breaks 30.6 Fe–Si (2.36 to 2.40 Å), 22.9 Fe–Fe (2.75 to 2.84 Å), 15.3 Fe–Al (2.40 Å) and 11.5 Al–Si (2.75 Å) bonds per nm², for the two new faces together.", "The slab's two sides differ, so its energy and stress are their means, and any pair of numbers is in the order of the terminations.", "The slab is bare and stoichiometric. A learned potential (PET-OMat) chose its cut and starting positions, from which r²SCAN relaxed it, with its middle held. A reconstruction may have been missed, and no other thickness was tried.", "The remaining notes are on the crystal's structure and ground state.", "r²SCAN puts the magnetic metals Cr, Fe and Co too low in energy beside many of their compounds, so one that has been made can seem unstable, most of all where that element is among its competing phases."], "structure": {"cell": {"a": 3.883, "c": 5.505}, "sites": [["Fe", "4i", 0, 0.5, 0.2576], ["Al", "1a", 0, 0, 0], ["Si", "1b", 0, 0, 0.5], ["Si", "1c", 0.5, 0.5, 0], ["Si", "1d", 0.5, 0.5, 0.5]], "relaxed_in": "r²SCAN", "starting_structure": "a calculated one from the Alexandria database", "slab": {"atoms": 32, "thickness_A": 12.7, "surface_cell": {"a": 3.88, "b": 6.74, "gamma": 90.0}}}, "values": {"mean_surface_energy_J_per_m2": 2.89, "work_function_eV": [4.68, 4.59], "mean_tensile_surface_stress_averaged_over_directions_N_per_m": 2.7, "outer_atoms_move_out_from_slab_middle_A": [{"Fe": -0.22}, {"Fe": -0.22}]}, "ground_state": {"method": "r²SCAN", "program": "dft", "energy_above_hull_meV_per_atom": 1, "magnetic_order": "none"}, "notes_on_the_results": {"notes": ["Another cut of this face gives 3.1 J/m², as the mean of its two sides."]}, "run_times": {"this_property": ["The learned potential PET-OMat, first guess at the structure, which DFT may not use (8 atoms): 10 s on 4 vCPUs (AMD EPYC).", "The learned potential PET-OMat, screening and relaxations of candidate slabs, 4 runs (at most 112 atoms): from 25 s (1 face) to 3.0 min (13 faces) on 16 vCPUs (AMD EPYC), summing to 5.4 min.", "r²SCAN relaxation in a fixed cell, 5 runs (cell with vacuum): from 29 s (24 atoms, 70 k-points, 5 steps) to 76 s (32 atoms, 60 k-points, 7 steps) on 16 vCPUs, summing to 4.1 min.", "r²SCAN single point, 6 runs: from 11 s (16 atoms, 1,200 k-points) to 65 s (32 atoms, 126 k-points, cell with vacuum) on 16 vCPUs (AMD EPYC), summing to 4.1 min.", "r²SCAN single point, 3 runs (8 atoms): from 18 s (2,352 k-points) to 53 s (2,646 k-points) on 4 vCPUs (AMD EPYC), summing to 1.7 min.", "Together these used 3.7 vCPU-hours.", "These runs were for 5 cuts of its faces together."]}}